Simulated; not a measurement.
{"material": "amorphous SiO₂/largely crystalline HfO₂ with an oxide layer of 50% Ti and 50% U", "family": "dipole layers between amorphous silica and largely crystalline hafnia", "design": {"dopant": "U", "codopant": "Ti", "share": 50}, "added_cations_1e14_per_cm2": {"Ti": 3.63, "U": 3.63}, "method": "Learned potentials made this structure. NEP89 quenched the two films, and PET-MAD relaxed them, and then, with every mass set to 25 u, melted the middle of the stack at 5000 K, held it at 3200 K for 4.5 ps, cooled it to 1400 K in 9 ps and then to 100 K, and relaxed it. r²SCAN at 500 eV (PAW, Γ point, dipole correction) then relaxed it for up to 12 steps, towards 0.12 eV/Å. Atoms tagged 0 stayed where the potentials put them, and those tagged 2 moved as one body. The undoped stacks' and crystalline oxides' values were calculated beforehand in the DFT code, with the same PAW files. A threshold shift is the vacuum step of a blank, which is the same stack with a layer of HfO₂, less this stack's.", "check_against_measurements": "This method missed its check: for six elements, differences between mean shifts were 0.32 V off, where 0.25 was allowed and predicting no change gives 0.44. That supports a large change's direction, and not its size. The other quantities are unchecked. Measured with Ti alone, in other stacks: about +0.25 V for 1 nm of its oxide (Maeng et al., Applied Physics Letters 96, 082905, 2010). No measured shift was compared for U.", "limits": "There is no silicon channel, gate metal or fixed charge, and the layer was put at the interface by hand. The potentials have no explicit long-range electrostatics. PET-MAD's energies favour large dipoles more than r²SCAN's do, so it probably exaggerates differences between layers. The slab's free faces can set its gap. The melt's height is fixed by an assumed volume for each oxide, which the added thickness mostly repeats.", "note": "This is one small glass. Its step scatters from glass to glass by 0.6 to 1.2 V, depending on the layer, so only the mean of many is a prediction. A state's shares are as the DFT code divides it among the atoms, and another division would give other shares.", "zero_of_the_shifts": "The blank only adds HfO₂ to HfO₂, which should shift nothing, yet its vacuum step lies 0.26 ± 0.05 V from that of the stack with no layer, for an unknown cause. So the zero of these shifts is unsure by about that much, and those from the blank were mostly more negative than the measured ones. This layer's mean shift is negative from the blank and positive from the stack with no layer, so the calculation doesn't show which way it moves a threshold.", "threshold_shift_of_all_cells_V": {"mean": -0.193, "standard_error": 0.068, "cells": 116, "mean_from_the_stack_with_no_layer": 0.072}, "r2SCAN": {"vacuum_step_hafnia_less_silica_eV": -1.66, "slab_gap_eV": 1.861, "highest_filled_state_shares": {"Si": 0.01, "O": 0.89, "Hf": 0.02, "Ti": 0.02, "U": 0.06}, "lowest_empty_state_shares": {"Si": 0.0, "O": 0.11, "Hf": 0.0, "Ti": 0.01, "U": 0.88}, "threshold_shift_V": -0.034, "largest_force_left_eV_per_angstrom": 0.106, "dopants": {"Ti": {"effective_coordination_number": 4.3, "oxygen_bond_angstrom": 1.862, "share_of_its_oxygens_on_Si": 0.2, "share_of_its_oxygens_on_Hf": 0.47}, "U": {"effective_coordination_number": 4.01, "oxygen_bond_angstrom": 1.981, "share_of_its_oxygens_on_Si": 0.38, "share_of_its_oxygens_on_Hf": 0.12}}, "Si_O_Si_bridges": 43, "oxygens_on_one_Si": 10, "O_O_bonds": 0}, "structure_from_the_learned_potentials": {"cell_angstrom": [10.5, 10.5, 30.0], "elements": "Si O O O O O Si O O O O O Si Si O Si O O O Si O O O Si O Si Si Si O O Si Si O Si Si Si O O O Si Si O Si O O Si O O O O O Si O Si O O O O Si O Si O Si O O O O O O O O O O O O O O O Hf Hf O O O O O Hf Hf Hf Hf O O O O O O O Hf O Hf Hf O Hf O Hf Hf O O O O O Hf O O O O O O Hf O O O Hf O O Hf Hf O Hf O O Hf O Hf Hf O Hf O O O O O O Hf Hf Ti O U U Ti O O O O O O O O O O Ti O U O O O Ti U O O O O O", "tags": "1101111100111111100001001000011101100010000010000010101010100010111001111112221212212121112122112122222122211121121221121211111222122122111222111111111111111111111111111111", "positions_angstrom": [[9.966, 0.969, 11.78], [0.724, 4.407, 12.512], [5.498, 1.942, 7.917], [5.639, 7.734, 12.18], [8.603, 1.769, 12.308], [3.786, 7.658, 10.181], [2.599, 6.792, 9.559], [8.362, 5.145, 12.123], [8.62, 5.064, 6.817], [3.021, 6.167, 8.123], [3.212, 1.07, 12.435], [7.073, 0.974, 14.248], [5.09, 8.392, 10.801], [7.14, 1.023, 12.645], [6.731, 9.635, 15.956], [1.416, 7.886, 13.857], [0.987, 9.208, 17.198], [2.45, 4.68, 5.914], [6.457, 4.384, 8.146], [3.416, 8.642, 6.378], [3.221, 0.674, 7.557], [8.072, 5.789, 9.424], [1.993, 8.897, 7.174], [6.089, 3.212, 7.095], [0.19, 8.106, 14.896], [8.752, 9.887, 7.439], [2.376, 6.126, 6.608], [6.188, 8.374, 7.929], [5.011, 3.895, 6.091], [3.924, 1.686, 10.039], [7.634, 0.514, 15.73], [4.421, 0.944, 11.395], [9.232, 0.253, 6.14], [8.726, 6.082, 10.854], [0.996, 5.745, 11.602], [0.744, 7.982, 7.701], [3.233, 3.182, 7.91], [9.786, 8.64, 7.612], [1.236, 7.655, 9.229], [7.53, 5.58, 7.933], [8.826, 3.444, 6.718], [0.48, 1.343, 7.757], [0.002, 1.269, 6.198], [3.533, 9.895, 5.348], [2.312, 5.641, 10.674], [3.462, 3.5, 6.31], [7.404, 2.807, 6.247], [4.726, 8.61, 7.311], [8.807, 0.345, 8.758], [3.287, 2.171, 5.404], [8.473, 7.68, 11.104], [3.953, 1.818, 8.459], [0.666, 1.225, 12.828], [2.821, 0.724, 5.951], [1.922, 9.346, 13.323], [9.991, 2.781, 5.791], [5.787, 1.638, 11.993], [9.069, 2.975, 8.26], [8.428, 8.935, 12.082], [6.768, 6.92, 7.511], [9.789, 1.638, 8.818], [0.836, 6.633, 6.77], [2.033, 0.448, 13.341], [7.237, 9.408, 7.265], [4.617, 9.907, 11.066], [10.317, 1.668, 10.35], [10.288, 5.831, 10.556], [3.229, 7.18, 5.697], [1.272, 0.677, 5.437], [1.003, 7.079, 12.511], [9.958, 5.7, 14.557], [6.146, 8.465, 9.546], [0.986, 7.082, 18.745], [4.537, 1.595, 16.368], [8.86, 6.984, 19.013], [10.027, 5.417, 24.603], [1.97, 5.423, 24.642], [7.538, 3.675, 22.834], [2.325, 1.978, 19.338], [0.822, 0.168, 24.223], [8.904, 1.987, 20.939], [10.064, 3.667, 22.646], [1.971, 8.916, 24.642], [4.033, 8.668, 17.018], [4.772, 5.429, 24.584], [10.15, 0.271, 20.562], [3.402, 8.922, 23.108], [10.233, 3.715, 20.577], [2.422, 5.491, 19.224], [6.206, 8.928, 20.814], [4.773, 1.928, 24.586], [0.662, 3.259, 15.333], [10.064, 7.169, 22.646], [4.813, 7.174, 22.626], [8.877, 3.83, 19.034], [9.734, 1.962, 17.582], [8.655, 5.425, 23.13], [0.882, 0.384, 18.929], [8.654, 1.925, 23.13], [0.822, 7.17, 24.225], [7.54, 7.177, 22.835], [6.063, 0.177, 24.218], [4.772, 8.926, 24.582], [2.094, 8.871, 18.952], [0.824, 3.668, 24.225], [2.284, 0.169, 22.824], [4.812, 3.672, 22.629], [0.942, 1.998, 20.824], [8.881, 8.881, 20.92], [3.652, 5.452, 20.938], [6.064, 3.676, 24.217], [6.397, 3.822, 18.84], [0.874, 8.927, 20.546], [7.212, 5.427, 24.647], [3.701, 1.835, 20.938], [2.286, 3.672, 22.827], [10.027, 8.925, 24.602], [7.579, 8.804, 19.24], [3.562, 3.658, 19.134], [1.974, 1.918, 24.642], [5.969, 10.042, 18.592], [6.064, 7.176, 24.214], [3.638, 8.998, 20.942], [0.927, 5.455, 20.73], [4.953, 7.22, 20.524], [7.515, 5.431, 19.455], [9.232, 0.263, 15.726], [3.403, 1.921, 23.11], [7.214, 1.928, 24.652], [7.536, 0.178, 22.836], [5.063, 3.592, 20.451], [7.212, 8.928, 24.648], [3.402, 5.424, 23.11], [4.972, 0.048, 20.403], [2.284, 7.172, 22.823], [8.654, 8.927, 23.128], [6.185, 1.761, 20.225], [6.131, 5.381, 20.873], [1.036, 3.746, 18.932], [4.811, 0.175, 22.629], [10.032, 1.919, 24.598], [10.062, 0.165, 22.643], [10.277, 7.145, 20.483], [7.709, 2.128, 18.816], [2.399, 2.648, 15.519], [6.362, 7.112, 18.99], [9.811, 7.111, 16.536], [4.622, 10.339, 16.756], [10.066, 10.384, 17.385], [7.242, 10.058, 11.937], [3.462, 0.211, 18.82], [9.745, 9.862, 11.799], [8.949, 8.91, 17.522], [4.77, 9.272, 14.442], [8.11, 8.372, 13.584], [2.54, 6.992, 14.604], [1.999, 2.354, 17.243], [8.701, 0.212, 19.085], [2.358, 0.942, 14.838], [0.213, 3.376, 17.236], [8.196, 3.503, 14.732], [6.195, 8.031, 14.334], [5.24, 6.509, 15.219], [2.79, 5.561, 17.157], [7.182, 1.482, 16.96], [3.493, 5.777, 15.567], [9.552, 4.065, 13.674], [8.88, 5.42, 21.039], [8.01, 7.002, 15.959], [3.464, 7.279, 19.149], [3.388, 4.057, 14.929], [10.118, 5.194, 17.066]]}, "structure_after_r2SCAN": {"cell_angstrom": [10.5, 10.5, 30.0], "elements": "Si O O O O O Si O O O O O Si Si O Si O O O Si O O O Si O Si Si Si O O Si Si O Si Si Si O O O Si Si O Si O O Si O O O O O Si O Si O O O O Si O Si O Si O O O O O O O O O O O O O O O Hf Hf O O O O O Hf Hf Hf Hf O O O O O O O Hf O Hf Hf O Hf O Hf Hf O O O O O Hf O O O O O O Hf O O O Hf O O Hf Hf O Hf O O Hf O Hf Hf O Hf O O O O O O Hf Hf Ti O U U Ti O O O O O O O O O O Ti O U O O O Ti U O O O O O", "tags": "1101111100111111100001001000011101100010000010000010101010100010111001111112221212212121112122112122222122211121121221121211111222122122111222111111111111111111111111111111", "positions_angstrom": [[9.994, 1.062, 11.769], [0.642, 4.541, 12.471], [5.498, 1.942, 7.917], [5.708, 7.815, 12.182], [8.625, 1.886, 12.276], [3.8, 7.679, 10.209], [2.619, 6.826, 9.551], [8.291, 5.305, 12.09], [8.62, 5.064, 6.817], [3.021, 6.167, 8.123], [3.293, 1.146, 12.49], [6.878, 1.118, 14.036], [5.103, 8.438, 10.804], [7.122, 1.153, 12.455], [6.58, 9.836, 15.832], [1.317, 7.981, 13.678], [0.912, 9.601, 16.883], [2.45, 4.68, 5.914], [6.457, 4.384, 8.146], [3.416, 8.642, 6.378], [3.221, 0.674, 7.557], [7.988, 5.846, 9.433], [1.993, 8.897, 7.174], [6.089, 3.212, 7.095], [0.156, 8.205, 14.79], [8.752, 9.887, 7.439], [2.376, 6.126, 6.608], [6.188, 8.374, 7.929], [5.011, 3.895, 6.091], [3.824, 1.686, 10.027], [7.444, 0.724, 15.52], [4.42, 1.0, 11.355], [9.232, 0.253, 6.14], [8.694, 6.205, 10.802], [0.918, 5.84, 11.508], [0.744, 7.982, 7.701], [3.233, 3.182, 7.91], [9.786, 8.64, 7.612], [1.251, 7.681, 9.231], [7.53, 5.58, 7.933], [8.826, 3.444, 6.718], [0.48, 1.343, 7.757], [0.002, 1.269, 6.198], [3.533, 9.895, 5.348], [2.283, 5.697, 10.676], [3.462, 3.5, 6.31], [7.404, 2.807, 6.247], [4.726, 8.61, 7.311], [8.807, 0.345, 8.758], [3.287, 2.171, 5.404], [8.505, 7.8, 11.064], [3.953, 1.818, 8.459], [0.718, 1.339, 12.782], [2.821, 0.724, 5.951], [1.889, 9.421, 13.174], [9.991, 2.781, 5.791], [5.799, 1.784, 11.771], [9.069, 2.975, 8.26], [8.408, 9.085, 11.997], [6.768, 6.92, 7.511], [9.789, 1.638, 8.818], [0.836, 6.633, 6.77], [2.047, 0.508, 13.283], [7.237, 9.408, 7.265], [4.622, 9.95, 11.087], [10.335, 1.724, 10.333], [10.226, 5.855, 10.445], [3.229, 7.18, 5.697], [1.272, 0.677, 5.437], [0.808, 7.218, 12.348], [9.753, 5.883, 14.47], [6.144, 8.493, 9.544], [0.615, 7.346, 18.352], [4.339, 1.826, 16.17], [8.503, 7.169, 18.631], [9.624, 5.638, 24.275], [1.566, 5.644, 24.314], [7.135, 3.896, 22.506], [1.976, 2.186, 19.096], [0.418, 0.389, 23.895], [8.506, 2.183, 20.578], [9.661, 3.888, 22.318], [1.568, 9.138, 24.314], [3.763, 8.872, 16.79], [4.368, 5.65, 24.256], [9.782, 0.468, 20.253], [2.999, 9.143, 22.78], [9.856, 3.931, 20.257], [2.063, 5.681, 18.922], [5.842, 9.144, 20.459], [4.37, 2.15, 24.258], [0.555, 3.406, 15.085], [9.66, 7.39, 22.318], [4.409, 7.395, 22.298], [8.514, 4.019, 18.716], [9.587, 2.136, 17.316], [8.252, 5.646, 22.802], [0.607, 0.571, 18.729], [8.251, 2.146, 22.802], [0.419, 7.391, 23.897], [7.137, 7.398, 22.507], [5.66, 0.398, 23.89], [4.368, 9.147, 24.254], [1.825, 9.109, 18.738], [0.42, 3.89, 23.897], [1.88, 0.39, 22.496], [4.408, 3.893, 22.301], [0.545, 2.23, 20.548], [8.485, 9.076, 20.572], [3.277, 5.665, 20.63], [5.661, 3.897, 23.889], [6.033, 4.011, 18.541], [0.496, 9.101, 20.254], [6.808, 5.648, 24.319], [3.337, 2.05, 20.637], [1.883, 3.893, 22.499], [9.624, 9.146, 24.274], [7.212, 9.034, 18.897], [3.215, 3.882, 18.848], [1.57, 2.139, 24.314], [5.666, 10.34, 18.28], [5.661, 7.398, 23.886], [3.243, 9.238, 20.577], [0.539, 5.696, 20.379], [4.605, 7.418, 20.202], [7.14, 5.628, 19.1], [9.047, 0.484, 15.448], [3.0, 2.143, 22.782], [6.811, 2.149, 24.324], [7.133, 0.399, 22.508], [4.702, 3.823, 20.15], [6.808, 9.149, 24.32], [2.999, 5.645, 22.782], [4.619, 0.287, 20.096], [1.88, 7.393, 22.495], [8.251, 9.149, 22.8], [5.817, 1.987, 19.966], [5.759, 5.616, 20.53], [0.717, 3.939, 18.663], [4.408, 0.396, 22.301], [9.628, 2.14, 24.27], [9.659, 0.386, 22.315], [9.886, 7.362, 20.153], [7.356, 2.319, 18.585], [2.309, 2.764, 15.326], [6.005, 7.339, 18.651], [9.618, 7.253, 16.367], [4.309, 10.541, 16.468], [9.929, 10.611, 17.069], [7.285, 10.231, 11.691], [3.155, 0.441, 18.504], [9.769, 9.966, 11.808], [8.87, 9.038, 17.169], [4.704, 9.276, 14.318], [8.025, 8.66, 13.522], [2.466, 7.032, 14.296], [1.785, 2.542, 17.019], [8.4, 0.374, 18.716], [2.318, 0.946, 14.821], [0.006, 3.539, 16.935], [8.131, 3.706, 14.678], [6.188, 8.081, 14.358], [5.058, 6.626, 15.229], [2.426, 5.689, 16.857], [7.014, 1.761, 16.682], [3.339, 5.865, 15.36], [9.448, 4.196, 13.557], [8.485, 5.649, 20.696], [7.697, 7.161, 15.692], [3.105, 7.457, 18.847], [3.298, 4.139, 14.71], [9.829, 5.37, 16.885]]}, "run_times": ["melt and quench of 2 cells with the learned potential PET-MAD, 64 runs (172 atoms): 2,239 to 7,518 s each on 4 vCPUs (AMD EPYC, Intel Xeon).", "r²SCAN relaxation, 127 runs (172 atoms): 419 to 7,161 s each on 16 vCPUs (AMD EPYC, Intel Xeon).", "HSE06 single point, 3 runs (172 atoms): 728 to 854 s each on 16 vCPUs (AMD EPYC)."]}